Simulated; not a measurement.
{"formula": "FeAgZn2", "space_group": "P4/mmm", "property": "magnetocrystalline anisotropy and orbital moments", "method": {"name": "r²SCAN with spin–orbit coupling, in the projected form, by second variation, summed by tetrahedra", "program": "dft", "known_error": "On 20 ferromagnetic metals in our tests, given their measured structures and orders, it had the measured easy direction for 16 and the anisotropy constant within a factor of two for 10, but another order can reverse its sign. r²SCAN has no unique form for spins that can tilt. On 60 random magnets with small cells, in the DFT code but with smearing, older PAW data and coarser k-meshes, the spin–orbit part in its multicollinear form, which we trust less, differed from the projected form's by a median of 21%, and had the other sign for 6. In the projected form, second variation came within 10% of self-consistent runs for 56 of the 58 of those that had both."}, "notes": ["The anisotropy is for 0 K, and includes the dipolar energy. We haven't tested the orbital moments against measurements.", "The remaining notes are on the crystal's structure and ground state.", "r²SCAN puts the magnetic metals Cr, Fe and Co too low in energy beside many of their compounds, so one that has been made can seem unstable, most of all where that element is among its competing phases.", "r²SCAN can give a metal moments that are too large, or that the real one lacks, and can choose the wrong order."], "values": {"anisotropy_constant_MJ_per_m3": -0.078, "anisotropy_energy_meV_per_magnetic_atom": -0.027, "easy_plane_at_right_angles_to": "c", "direction_is_clear_of_the_k_point_error": true, "orbital_moments_μB": {"spins along c": {"Fe": 0.054}, "spins along a": {"Fe": 0.061}}}, "structure": {"cell": {"a": 2.707, "c": 7.708}, "sites": [["Fe", "1a", 0, 0, 0], ["Ag", "1b", 0, 0, 0.5], ["Zn", "2h", 0.5, 0.5, 0.232]], "relaxed_in": "r²SCAN", "starting_structure": "a calculated one from the Alexandria database"}, "ground_state": {"method": "r²SCAN", "program": "dft", "energy_above_hull_meV_per_atom": 52, "magnetic_order": "antiferromagnetic"}, "notes_on_the_results": {"notes": ["In the calculated order, spins are parallel out to 7.66 Å, and opposed in all of the Fe–Fe pairs at 7.71 Å and in none at 8.12 Å. The real crystal's pattern can be another.", "Spin–orbit coupling is added to the collinear state by second variation. In r²SCAN the spin moments within atomic spheres are Fe ±2.80, Zn ±0.05 μB.", "The spins lie in the plane at right angles to c. Along c they cost 0.0273 meV per magnetic atom more, so K = −0.078 MJ/m³, to within about 0.027 from the k-points and how they are summed.", "In meV per magnetic atom, the energy along a less that along c is made of +0.102 from spin–orbit coupling in second variation with smearing, −0.001 from removing the smearing and −0.128 from the dipolar fields between the atoms (without a sample's shape). Half the change in each element's spin–orbit energy is Fe +0.075, Ag +0.014, Zn +0.010. That splits what two elements cause together equally between them, and would add up to the first part if second order were exact.", "Orbital moments are means over a site's atoms, projected on orthogonalised (Löwdin) atomic orbitals, in second variation, and positive where parallel to the atom's spin.", "The dipolar part is summed over the spin density of the run without spin–orbit coupling. It leaves out each atom's field on itself, taking an atom to be all the points that lie nearest to it. With touching spheres as the atoms, it would be −0.127 meV per magnetic atom, in place of −0.128.", "In its projected form, r²SCAN sees the spin density only along the direction that is being tested, so a tilt of the spins away from that direction has no exchange field.", "The finest k-mesh has 3,200 points. The directions' energies are summed on it by tetrahedra, which have no smearing but converge more slowly with the k-mesh. The density, the spin and orbital moments and the elements' shares have a Gaussian smearing of 0.1 eV. The PAW data and the cutoff, of 561 eV, are the defaults of the DFT code."]}, "run_times": {"this_property": ["r²SCAN single point (8 atoms, 400 k-points, spin-polarised): 18 s on 4 vCPUs (Intel Xeon).", "NumPy and SciPy, dipolar sum over the spin density: 3 s on 4 vCPUs (Intel Xeon).", "r²SCAN single point with force-theorem magnetic anisotropy, continued from the converged state (8 atoms, 400 k-points, 3,200-point k-mesh for the non-self-consistent bands, spin-polarised): 2.2 min on 4 vCPUs (Intel Xeon).", "Together these used 10 vCPU-minutes."]}}